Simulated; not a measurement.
{"formula": "RbInBr6", "space_group": "P1", "property": "refractive index and optical absorption", "method": {"name": "r²SCAN+rVV10 by independent particles, moved to HSE06's gap, without excitons, local fields, phonons or spin–orbit coupling", "program": "dft", "known_error": "In our tests on 54 crystals with direct gaps over 1.2 eV, it missed the refractive index measured below the gap by 3% on average, while Abbe numbers were about a quarter too high, and absorption near the edge was often only half the measured."}, "notes": ["Local fields, which are strong in a molecule or a molecular ion, would lower the index most along its bonds, and can halve the birefringence.", "The onsets share the error of HSE06's gap. In our tests on 31 oxides and halides of Zn, Cd, Ga, In, Ge, Sn or Sb, HSE06's gap was nearly always narrower than the measured one, by 0.55 eV on average.", "Coordinates of k are in the reciprocal axes of the conventional cell.", "The remaining notes are on the crystal's structure and ground state.", "The gap of a halide in r²SCAN+rVV10 is typically 25 to 35% too narrow, by our tests."], "caution": "Some of these results are doubtful; see the notes after them.", "values": {"refractive_index_at_long_wavelengths": 1.96, "electronic_permittivity": 3.94, "refractive_index_at_589_nm": 2.09, "refractive_index_at_589_nm_by_polarisation": {"at 38° from c": 1.78, "at 37° from b": 1.82, "at 42° from a": 2.67}, "birefringence_at_long_wavelengths": 0.628, "birefringence_at_589_nm": 0.895, "abbe_number": 8.1, "onset_of_direct_absorption_at_1_per_μm_eV": 3.24, "onset_above_band_gap_eV": 0.03, "onset_of_direct_absorption_at_10_per_μm_eV": 3.28, "direct_absorption_at_589_nm_per_μm": 0, "efficiency_of_an_ideal_solar_cell_0.5_μm_thick_by_direct_absorption_percent": 2.6}, "structure": {"cell": {"a": 5.562, "b": 6.77, "c": 8.461, "alpha": 93.93, "beta": 73.07, "gamma": 71.31}, "sites": [["Rb", "1a", 0, 0, 0], ["In", "1a", -0.0369, 0.1564, 0.5089], ["Br", "1a", 0.0873, 0.3529, 0.7205], ["Br", "1a", 0.1015, 0.4984, 0.1534], ["Br", "1a", 0.3849, 0.9462, 0.2663], ["Br", "1a", 0.5221, 0.4718, 0.9533], ["Br", "1a", 0.7776, 0.9003, 0.6569], ["Br", "1a", 0.6404, 0.4134, 0.3962]], "relaxed_in": "r²SCAN+rVV10", "starting_structure": "a calculated one from the Open Quantum Materials Database"}, "ground_state": {"method": "r²SCAN+rVV10", "program": "dft", "energy_above_hull_meV_per_atom": 44, "magnetic_order": "none"}, "notes_on_the_results": {"notes": ["Every transition is moved up by 0.76 eV, which makes the least direct gap 3.24 eV, as in HSE06. The band gap in HSE06 is 3.21 eV, and without phonons nothing is absorbed between the two.", "The transition across r²SCAN+rVV10's least direct gap, at the zone-boundary point k = (0.5, 0.5, 0.5), is allowed: its Kane energy 2|p|²/m is 1.88 eV, as a mean over polarisations.", "Some polarisation reaches 1 per μm at 3.24 eV, and at 3.84 eV all of them do, a spread of 0.60 eV. The first polarisation lies at 41° from a and the last at 29° from c, 90° apart.", "Up to 10 eV, the mean ε₂, smoothed by 0.1 eV, has 6 peaks, of which the lowest in energy and the most prominent are 8.4 at 3.4 eV, 2.0 at 6.9 eV, 3.4 at 7.7 eV and 4.0 at 9.2 eV.", "The mean indices, the absorption, its onsets and the efficiency are from n and k averaged over the three principal polarisations, whose permittivities are the eigenvalues of the complex tensor. The electronic permittivity is the mean of those eigenvalues in the static limit, and so needn't be the mean index squared.", "Spin–orbit coupling, which is left out, narrows the band gap by 0.10 eV, and may move the onsets by as much.", "The remaining notes are on the crystal's structure and ground state.", "The crystal's relaxation moved far from the starting structure."]}, "run_times": {"this_property": ["HSE06 single point with band energies (8 atoms, 40 k-points, bands at 8 k-points): 19 s on 16 vCPUs (Intel Xeon).", "r²SCAN+rVV10 single point with independent-particle optics (8 atoms, 60 k-points, 81 bands, k·p interpolation between the k-points): 63 s on 4 vCPUs (Intel Xeon).", "r²SCAN+rVV10 single point with independent-particle optics (8 atoms, 60 k-points, 1 k-point for the optics, 17 empty bands): 52 s on 4 vCPUs (Intel Xeon).", "Together these used 13 vCPU-minutes."]}}